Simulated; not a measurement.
{"series": "Core levels after adsorption of ethyl compounds, EtX, on bare cubic TaN(100), distorted", "what_changes": "the head group X", "about": "These values are gathered from the members' own records, and the series may have further members that aren't given here. A pair of members is compared in the methods that have both. The methods disagree on it if two put it in opposite orders, each by more than any stated margin, and it's otherwise too close to tell if one is within that margin. Signs are counted likewise. A percentage is null where the mean size is within the margin. Agreement between methods doesn't show that they're right.", "quantities": [{"quantity": "O 1s binding energy from the Fermi level, in eV", "methods_and_checks": ["Plane-wave PAW DFT in VASP 6.6.1, as the difference of total energies with and without a core hole, corrected on a surface for the hole's periodic images. Each functional takes the same structure, which r²SCAN+rVV10 in our DFT code relaxed, mostly from a learned potential's proposal. Each element's binding energies are tied to one measured line, so the functionals' agreement on their size shows little, and it's their changes between members that test them. The runs have a frozen core, and on our test molecules r²SCAN's 2p shifts of Al, Si, P and S were on average 6 to 7% larger than all-electron PySCF's, by up to 0.6 eV, and some metals' were off by as large a share or more. A small shift whose initial- and final-state parts nearly cancel can be off by a larger one. A member with unlike atoms of an element gives the sort that its note names. Unless the quantity names an element, that atom can be of another element from one member to the next, as the one that binds comes first. Outside metals each face has its own zero, its vacuum level, so a change of binding energy between faces includes that of their potentials, and spectra wouldn't show it as it stands. Members can differ in their site and coverage, and their own records have the known errors."], "members": [{"member": "EtOH", "note": "1s of O in EtOH, bonded to H and C, and to Ta of the surface; its own record has a doubt; its sort is unchecked against measurements. Here the slab is probably too thin or too distorted, so Ta's lines may be off by 0.8 eV, which can be most of a shift, and others are less sure.", "r²SCAN": 534.58, "RPBE": 534.47, "PBEsol": 534.46}, {"member": "EtCOOH", "note": "1s of O in EtCOOH, bonded to C, and to Ta of the surface; its own record has a doubt; its sort is unchecked against measurements. Here the slab is probably too thin or too distorted, so Ta's lines may be off by 0.8 eV, which can be most of a shift, and others are less sure.", "r²SCAN": 531.83, "RPBE": 531.77, "PBEsol": 531.86}], "agreement": {"margin": 0.1, "all methods": {"on_each_member's_sign": {"agree": 2, "disagree": 0}, "on_each_pair's_order": {"agree": 1, "disagree": 0}}, "RPBE against r²SCAN": {"on_each_member's_sign": {"agree": 2, "disagree": 0}, "on_each_pair's_order": {"agree": 1, "disagree": 0}, "mean_difference": -0.085, "mean_absolute_difference_as_percent_of_the_mean_size": 0.0, "mean_absolute_difference_in_changes_between_members_as_percent_of_their_mean_size": 1.8}, "PBEsol against r²SCAN": {"on_each_member's_sign": {"agree": 2, "disagree": 0}, "on_each_pair's_order": {"agree": 1, "disagree": 0}, "mean_difference": -0.045, "mean_absolute_difference_as_percent_of_the_mean_size": 0.0, "mean_absolute_difference_in_changes_between_members_as_percent_of_their_mean_size": 5.5}}}, {"quantity": "shift of the named atom's line from the free molecule's, in eV", "methods_and_checks": ["Plane-wave PAW DFT in VASP 6.6.1, as the difference of total energies with and without a core hole, corrected on a surface for the hole's periodic images. Each functional takes the same structure, which r²SCAN+rVV10 in our DFT code relaxed, mostly from a learned potential's proposal. Each element's binding energies are tied to one measured line, so the functionals' agreement on their size shows little, and it's their changes between members that test them. The runs have a frozen core, and on our test molecules r²SCAN's 2p shifts of Al, Si, P and S were on average 6 to 7% larger than all-electron PySCF's, by up to 0.6 eV, and some metals' were off by as large a share or more. A small shift whose initial- and final-state parts nearly cancel can be off by a larger one. A member with unlike atoms of an element gives the sort that its note names. Unless the quantity names an element, that atom can be of another element from one member to the next, as the one that binds comes first. Outside metals each face has its own zero, its vacuum level, so a change of binding energy between faces includes that of their potentials, and spectra wouldn't show it as it stands. Members can differ in their site and coverage, and their own records have the known errors."], "members": [{"member": "EtOH", "note": "1s of O in EtOH, bonded to H and C, and to Ta of the surface; counted from free EtOH's O bonded to H and C; its own record has a doubt; its sort is unchecked against measurements. Here the slab is probably too thin or too distorted, so Ta's lines may be off by 0.8 eV, which can be most of a shift, and others are less sure.", "r²SCAN": -0.9, "RPBE": -1.08, "PBEsol": -0.89}, {"member": "EtSH", "note": "2p3/2 of S in EtSH, bonded to H and C, and to Ta of the surface; counted from free EtSH's S bonded to H and C; its own record has a doubt; its sort is unchecked against measurements. Here the slab is probably too thin or too distorted, so Ta's lines may be off by 0.8 eV, which can be most of a shift, and others are less sure.", "r²SCAN": -1.64, "RPBE": -1.79, "PBEsol": -1.54}, {"member": "EtCOOH", "note": "1s of O in EtCOOH, bonded to C, and to Ta of the surface; counted from free EtCOOH's O bonded to C; its own record has a doubt; its sort is unchecked against measurements. Here the slab is probably too thin or too distorted, so Ta's lines may be off by 0.8 eV, which can be most of a shift, and others are less sure.", "RPBE": -3.0, "PBEsol": -2.77}]}, {"quantity": "C 1s binding energy from the Fermi level, in eV", "methods_and_checks": ["Plane-wave PAW DFT in VASP 6.6.1, as the difference of total energies with and without a core hole, corrected on a surface for the hole's periodic images. Each functional takes the same structure, which r²SCAN+rVV10 in our DFT code relaxed, mostly from a learned potential's proposal. Each element's binding energies are tied to one measured line, so the functionals' agreement on their size shows little, and it's their changes between members that test them. The runs have a frozen core, and on our test molecules r²SCAN's 2p shifts of Al, Si, P and S were on average 6 to 7% larger than all-electron PySCF's, by up to 0.6 eV, and some metals' were off by as large a share or more. A small shift whose initial- and final-state parts nearly cancel can be off by a larger one. A member with unlike atoms of an element gives the sort that its note names. Unless the quantity names an element, that atom can be of another element from one member to the next, as the one that binds comes first. Outside metals each face has its own zero, its vacuum level, so a change of binding energy between faces includes that of their potentials, and spectra wouldn't show it as it stands. Members can differ in their site and coverage, and their own records have the known errors."], "members": [{"member": "EtOH", "note": "1s of C in EtOH, bonded to 2 H, O and C; its own record has a doubt; its sort is unchecked against measurements. Here the slab is probably too thin or too distorted, so Ta's lines may be off by 0.8 eV, which can be most of a shift, and others are less sure. With a hole in every cell the work function is under 2 eV, so the species probably draws too many electrons.", "r²SCAN": 287.93, "RPBE": 287.75, "PBEsol": 287.66}, {"member": "EtSH", "note": "1s of C in EtSH, bonded to 2 H, C and S; its own record has a doubt; its sort is unchecked against measurements. Here the slab is probably too thin or too distorted, so Ta's lines may be off by 0.8 eV, which can be most of a shift, and others are less sure.", "r²SCAN": 286.31, "RPBE": 286.19, "PBEsol": 286.17}, {"member": "EtCOOH", "note": "1s of C in EtCOOH, bonded to 2 O and C, and to N of the surface; its own record has a doubt; its sort is unchecked against measurements. Here the slab is probably too thin or too distorted, so Ta's lines may be off by 0.8 eV, which can be most of a shift, and others are less sure.", "r²SCAN": 288.94, "RPBE": 288.74, "PBEsol": 288.8}], "agreement": {"margin": 0.1, "all methods": {"on_each_member's_sign": {"agree": 3, "disagree": 0}, "on_each_pair's_order": {"agree": 3, "disagree": 0}}, "RPBE against r²SCAN": {"on_each_member's_sign": {"agree": 3, "disagree": 0}, "on_each_pair's_order": {"agree": 3, "disagree": 0}, "mean_difference": -0.167, "mean_absolute_difference_as_percent_of_the_mean_size": 0.1, "mean_absolute_difference_in_changes_between_members_as_percent_of_their_mean_size": 3.0}, "PBEsol against r²SCAN": {"on_each_member's_sign": {"agree": 3, "disagree": 0}, "on_each_pair's_order": {"agree": 3, "disagree": 0}, "mean_difference": -0.183, "mean_absolute_difference_as_percent_of_the_mean_size": 0.1, "mean_absolute_difference_in_changes_between_members_as_percent_of_their_mean_size": 4.9}}}, {"quantity": "shift from the substrate's own line, of a surface atom that the species has changed, in eV", "methods_and_checks": ["Plane-wave PAW DFT in VASP 6.6.1, as the difference of total energies with and without a core hole, corrected on a surface for the hole's periodic images. Each functional takes the same structure, which r²SCAN+rVV10 in our DFT code relaxed, mostly from a learned potential's proposal. Each element's binding energies are tied to one measured line, so the functionals' agreement on their size shows little, and it's their changes between members that test them. The runs have a frozen core, and on our test molecules r²SCAN's 2p shifts of Al, Si, P and S were on average 6 to 7% larger than all-electron PySCF's, by up to 0.6 eV, and some metals' were off by as large a share or more. A small shift whose initial- and final-state parts nearly cancel can be off by a larger one. A member with unlike atoms of an element gives the sort that its note names. Unless the quantity names an element, that atom can be of another element from one member to the next, as the one that binds comes first. Outside metals each face has its own zero, its vacuum level, so a change of binding energy between faces includes that of their potentials, and spectra wouldn't show it as it stands. Members can differ in their site and coverage, and their own records have the known errors."], "members": [{"member": "EtOH", "note": "4f7/2 of surface Ta bonded to 5 N, and to O of the species; its own record has a doubt; its sort is unchecked against measurements. Here the slab is probably too thin or too distorted, so Ta's lines may be off by 0.8 eV, which can be most of a shift, and others are less sure.", "r²SCAN": -0.07, "RPBE": -0.1, "PBEsol": -0.11}, {"member": "EtSH", "note": "4f7/2 of surface Ta bonded to 5 N, and to S of the species; its own record has a doubt; its sort is unchecked against measurements. Here the slab is probably too thin or too distorted, so Ta's lines may be off by 0.8 eV, which can be most of a shift, and others are less sure.", "r²SCAN": -0.13, "RPBE": -0.16, "PBEsol": -0.17}, {"member": "EtCOOH", "note": "4f7/2 of surface Ta bonded to 5 N, and to O of the species; its own record has a doubt; its sort is unchecked against measurements. Here the slab is probably too thin or too distorted, so Ta's lines may be off by 0.8 eV, which can be most of a shift, and others are less sure.", "r²SCAN": -0.13, "RPBE": -0.16, "PBEsol": -0.17}], "agreement": {"margin": 0.1, "all methods": {"on_each_member's_sign": {"agree": 2, "disagree": 0, "too_close_to_tell": 1}, "on_each_pair's_order": {"agree": 0, "disagree": 0, "too_close_to_tell": 3}}, "RPBE against r²SCAN": {"on_each_member's_sign": {"agree": 2, "disagree": 0, "too_close_to_tell": 1}, "on_each_pair's_order": {"agree": 0, "disagree": 0, "too_close_to_tell": 3}, "mean_difference": -0.03, "mean_absolute_difference_as_percent_of_the_mean_size": 27.3, "mean_absolute_difference_in_changes_between_members_as_percent_of_their_mean_size": null}, "PBEsol against r²SCAN": {"on_each_member's_sign": {"agree": 2, "disagree": 0, "too_close_to_tell": 1}, "on_each_pair's_order": {"agree": 0, "disagree": 0, "too_close_to_tell": 3}, "mean_difference": -0.04, "mean_absolute_difference_as_percent_of_the_mean_size": 36.4, "mean_absolute_difference_in_changes_between_members_as_percent_of_their_mean_size": null}}}]}